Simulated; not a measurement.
{"formula": "InGaBi", "space_group": "I4mm", "property": "Bader charges", "method": {"name": "r²SCAN+rVV10, with Bader's analysis of the density", "program": "our DFT code", "known_error": "In our tests on over 100 crystals, our DFT code's and VASP's mean charges of an element differed by 0.01 e in the median, and by about 0.3 e at most, in perchlorates, where our DFT code's match a calculation with all the electrons."}, "notes": ["A Bader charge is not an oxidation state: in a salt it's usually smaller, and in an alloy it also counts how the atoms share the space.", "Our own script averages the atoms' charges, and gives any maximum of the density on a bond between two like atoms of a non-metal or metalloid to those atoms.", "Electrons between the atoms, as in an electride, count as an atom's unless the density has a maximum there.", "The values leave out spin–orbit coupling."], "values": {"mean_charges_e": {"In": 0.15, "Ga": -0.04, "Bi": -0.11}, "mean_basin_volumes_Å3": {"In": 24.8, "Ga": 21.0, "Bi": 30.2}}, "structure": {"cell": {"a": 3.439, "c": 12.85}, "sites": [["In", "2a", 0, 0, 0], ["Ga", "2a", 0, 0, 0.354], ["Bi", "2a", 0, 0, 0.6917]], "relaxed_in": "r²SCAN+rVV10", "starting_structure": "a calculated one from the Alexandria database"}, "ground_state": {"method": "r²SCAN+rVV10", "program": "our DFT code", "energy_above_hull_meV_per_atom": 160, "magnetic_order": "none"}, "run_times": {"this_property": ["Our DFT code, r²SCAN+rVV10 single point with Bader charges (3 atoms, 3,087 k-points): 27 s on 4 vCPUs (Intel Xeon)."]}}